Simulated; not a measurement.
{"formula": "CuGaO2", "space_group": "R-3m", "property": "the optical frequencies, with the atoms that move in each", "method": {"name": "lattice dynamics at Γ, starting from the crystal as relaxed in r²SCAN+D3", "program": "our DFT code", "run_in": "r²SCAN+D3", "as_run": ["Our DFT code calculated the vibrations at Γ by perturbation theory in r²SCAN+D3, for the relaxed crystal."], "in_general": "The harmonic frequencies at the zone centre of the primitive cell are calculated in the ground state's own method and magnetic order, for a metal or an insulator. They leave out the longitudinal shift, anharmonicity and the rest of the zone, so they can't show that a crystal is stable. Against 15 or more crystals' measurements, r²SCAN's and HSE06's highest frequency was typically 2 or 3% off, more if soft. Our DFT code gives the force constants, or VASP the forces on displaced atoms, from which our own scripts take them. The scripts impose the crystal's symmetry and the acoustic sum rule, and find the modes."}, "notes": ["Our DFT code calculated the vibrations at Γ by perturbation theory in r²SCAN+D3, for the relaxed crystal."], "structure": {"cell": {"a": 2.953, "c": 17.122}, "sites": [["Cu", "3a", 0, 0, 0], ["Ga", "3b", 0, 0, 0.5], ["O", "6c", 0, 0, 0.1078]], "relaxed_in": "r²SCAN+D3", "starting_structure": "a calculated one from the Materials Project"}, "values": {"lowest_optical_vibration_at_Γ_in_cm⁻¹": 133, "highest_vibration_at_Γ_without_the_longitudinal_shift_in_cm⁻¹": 735}, "notes_on_the_results": {"notes": ["Optical vibrations at Γ in cm⁻¹, each with the element that has the largest share of its kinetic energy: 133 (×2, 60% Cu), 353 (52% Ga), 375 (×2, 100% O), 395 (×2, 75% O), 632 (80% O), 735 (100% O). In a polar crystal these are the transverse frequencies.", "Each element's frequency in cm⁻¹, if one of its atoms moved in every primitive cell, all in step, with the other atoms held, as a root mean square over sites and directions: Cu 217, Ga 240 and O 479. That leaves out the forces between an atom and its own copies, the nearest 3.0 Å away, so an atom that moved alone could be far faster. The root mean square of all the frequencies at Γ, with the three acoustic ones as zero, is 375 cm⁻¹."]}, "run_times": {"this_calculation": ["Our DFT code, r²SCAN+D3 DFPT Γ-point phonons with their ground state (4 atoms, 432 k-points): 1.9 min on 4 vCPUs (AMD EPYC)."]}}